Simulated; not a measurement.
{"formula": "MgMoO4·H2O", "space_group": "P-1", "property": "band gap", "method": {"name": "HSE06, without phonons or spin–orbit coupling, but for the values that name the coupling", "program": "dft"}, "notes": ["HSE06's band edges were sought on its k-mesh, at points where the ground state's bands lie at or near their edges, and where its own levels pointed to a narrower gap. So a place that symmetry doesn't fix is usually taken from those bands, and is only rough.", "Coordinates of k are in the reciprocal axes of the conventional cell."], "values": {"band_gap_eV": 5.7, "gap_type": "indirect", "valence_top_at": "near k = (0.04, 0.16, −0.19)", "conduction_bottom_at": "zone-boundary point k = (0.5, −0.5, 0)", "least_direct_gap_eV": 5.8, "least_direct_gap_at": "near k = (0.39, −0.31, 0.17)", "band_gap_with_spin_orbit_eV": 5.7}, "structure": {"cell": {"a": 5.656, "b": 5.832, "c": 6.889, "alpha": 100.8, "beta": 95.12, "gamma": 106.34}, "sites": [["Mg", "2i", 0.1405, 0.2092, 0.1937], ["Mo", "2i", 0.2449, 0.3787, 0.7489], ["O", "2i", 0.1202, 0.1386, 0.8758], ["O", "2i", 0.1428, 0.2687, 0.4944], ["O", "2i", 0.1425, 0.6342, 0.8303], ["O", "2i", 0.4085, 0.0295, 0.2173], ["O", "2i", 0.4243, 0.5292, 0.2066], ["H", "2i", 0.3691, 0.8525, 0.1895], ["H", "2i", 0.424, 0.9057, 0.8126]], "relaxed_in": "r²SCAN", "starting_structure": "a measured one from the Crystallography Open Database"}, "ground_state": {"method": "r²SCAN", "program": "dft", "energy_above_hull_meV_per_atom": 0, "band_gap_eV": 4.58, "magnetic_order": "none"}, "notes_on_the_results": {"notes": ["Spin–orbit coupling doesn't change the gap in r²SCAN on this structure, and so is taken not to change HSE06's."], "on_the_method": {"known_error": "In our tests on 35 oxides of early transition metals to which it gave over 4 eV, HSE06's gap was always wider than the measured one, mostly an edge of absorption, by 1.0 eV on average."}}, "run_times": {"this_property": ["HSE06 single point with band energies (18 atoms, 30 k-points, bands at 8 k-points): 16 s on 16 vCPUs (AMD EPYC).", "r²SCAN+SOC single point with band energies (18 atoms, 48 k-points, with a search for the band edges over many further k-points): 10 s on 16 vCPUs (AMD EPYC).", "Together these used 6.9 vCPU-minutes.", "Of these, the runs added for a study of the band edges with spin–orbit coupling (methods run: r²SCAN+SOC) used 2.7 vCPU-minutes.", "A calculation may also rest on runs that weren't added for it."]}}